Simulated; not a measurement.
{"formula": "LiBaLaCl6", "space_group": "P-31c", "property": "relaxed structure and formation energy", "method": {"name": "r²SCAN+rVV10", "program": "dft"}, "notes": ["A learned potential took the relaxation's first steps, and DFT finished it. No distortion of lower symmetry was looked for, except any that an order of spins or orbitals brings, so the crystal may be unstable against one.", "The hull is built from a list of measured and predicted phases of these elements, in the same method. Most of those were relaxed by a learned potential and then loosely by DFT, which in a few left the potential's cell as it was.", "The formation energy is relative to bcc Li, bcc Ba, double hcp La and Cl₂ molecules.", "Our list of phases has no other structure of this formula, so none was compared.", "The gap of a halide in r²SCAN+rVV10 is typically 25 to 35% too narrow, by our tests."], "values": {"formation_energy_eV_per_atom": -2.651, "energy_above_hull_meV_per_atom": 112, "cohesive_energy_eV_per_atom": 4.42, "band_gap_eV": 5.28, "gap_is_direct": true, "least_direct_gap_eV": 5.28, "density_g_per_cm3": 3.02, "volume_Å3_per_atom": 30.25, "magnetic_order": "none", "dimensions_of_bonding": 3, "is_polar": false, "nearest_neighbours_Å": {"Li–Cl": 2.59, "La–Cl": 2.79, "Ba–Cl": 3.07}, "neighbours": {"Li": "6 Cl at 2.59 Å [LiCl₆ octahedron, angles 88 to 94°]", "Ba": "6 Cl at 3.07 Å [BaCl₆ octahedron]", "La": "6 Cl at 2.79 Å [LaCl₆ octahedron, angles 80 to 95°]", "Cl": "1 Li at 2.59 Å, 1 La at 2.79 Å and 1 Ba at 3.07 Å"}, "shortest_distances_of_other_pairs_Å": {"Li–La": 3.99}, "lowest_mixture_of_other_formulas": [{"formula": "Ba9La5Cl33", "space_group": "P-1", "share_of_atoms": 0.58, "formation_energy_eV_per_atom": -2.97, "structure_is_from": "the Materials Project"}, {"formula": "LiCl", "space_group": "Fm-3m", "share_of_atoms": 0.222, "formation_energy_eV_per_atom": -2.126, "structure_is_from": "the Materials Project"}, {"formula": "LaCl3", "space_group": "P6_3/m", "share_of_atoms": 0.198, "formation_energy_eV_per_atom": -2.871, "structure_is_from": "the Materials Project"}], "energy_above_that_mixture_meV_per_atom": 112}, "structure": {"cell": {"a": 6.907, "c": 13.181}, "sites": [["Li", "2c", "1/3", "2/3", 0.25], ["Ba", "2b", 0, 0, 0], ["La", "2d", "2/3", "1/3", 0.25], ["Cl", "12i", 0.0223, 0.3728, 0.1344]], "relaxed_in": "r²SCAN+rVV10", "before_relaxation": {"source": "a calculated one from the Alexandria database", "space_group": "P-31c", "cell": {"a": 7.014, "c": 13.455}, "sites": [["Li", "2c", "1/3", "2/3", 0.25], ["Ba", "2b", 0, 0, 0], ["La", "2d", "2/3", "1/3", 0.25], ["Cl", "12i", 0.0167, 0.3675, 0.1366]]}}, "notes_on_the_results": {"notes": ["Through its 6 Cl, Li shares edges with 3 La, and corners with 6 Ba. Through its 6 Cl, Ba shares corners with 6 Li and 6 La. Through its 6 Cl, La shares edges with 3 Li, and corners with 6 Ba.", "No moments survive from a start with parallel spins.", "The band gap is direct, at a point near k = (0.28, 0, 0). The conduction bands are as low at M, to within 0.01 eV. Here k is in the reciprocal axes of the conventional cell."], "on_the_method": {"known_error": "On compounds with a large volume per atom in our tests, it missed measured formation enthalpies by 0.06 eV per atom and volumes by 1.7% on average. Its competing phases and elements may have used any of our builds. Put on one zero, their energies agreed within 0.13 meV per atom in nine of ten, but about one magnetic run in fifty ended in another state."}}, "run_times": {"relaxation_and_ground_state": ["The learned potential PET-MAD, first guess at the structure, which DFT may not use (18 atoms): 8 s on 4 vCPUs (AMD EPYC).", "r²SCAN+rVV10 single point, 2 runs (18 atoms): 13 s (75 k-points) and 16 s (32 k-points, spin-polarised) on 4 vCPUs (Intel Xeon).", "r²SCAN+rVV10 relaxation (18 atoms, 32 k-points, 5 steps): 9 s on 16 vCPUs (Intel Xeon).", "r²SCAN+rVV10 single point with band energies, 2 runs (18 atoms, 32 k-points): 8 s (bands at 22 k-points) and 10 s (bands at 25 k-points) on 16 vCPUs (Intel Xeon).", "Together these used 9.7 vCPU-minutes."]}}